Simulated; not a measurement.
{"formula": "Ti2VO5(OH)", "space_group": "P2_1/c", "property": "magnetic ground state among collinear orders", "method": {"name": "r²SCAN+U (U = 1.4 eV on Ti and 1 eV on V)", "program": "dft", "known_error": "On oxides and halides with a U in our tests, it told rightly whether a magnet has a net moment or is an antiferromagnet in 158 of 184, missed measured ordered moments by 0.3 μB on average, and gave an order to 10 of 11 that really have none. Its competing phases and elements may have used any of our builds. Put on one zero, their energies agreed within 0.13 meV per atom in nine of ten, but about one magnetic run in fifty ended in another state."}, "notes": ["The moments are spins alone, and a site's is that within a sphere whose radius is about 0.4 of its atom's shortest bond.", "A label such as Ti1 counts that element's sites, in the structure's order.", "In our tests on oxides, the gap in r²SCAN with a U missed measured ones by 0.5 eV on average, and was about as often too wide as too narrow."], "caution": "Some of these results are doubtful; see the notes after them.", "values": {"magnetic_order": "ferromagnetic", "kind_of_order_is_decided_in_this_method": false, "net_moment_μB_per_formula_unit": 2.0, "magnetisation_T": 0.24, "site_moments_μB": {"Ti1": 0.03, "V": 1.5, "O5": -0.03}, "list_of_orders": [{"order": "spins opposed in none of the V–V pairs at 3.32 Å, none at 3.45 Å and all at 7.54 Å", "energy_meV_per_magnetic_atom": 0.0}, {"order": "parallel spins", "energy_meV_per_magnetic_atom": 0}, {"order": "spins opposed in half of the V–V pairs at 3.32 Å, none at 3.45 Å and all at 7.54 Å", "energy_meV_per_magnetic_atom": 1.3}, {"order": "spins opposed in all of the V–V pairs at 3.32 Å, none at 3.45 Å and none at 7.54 Å", "energy_meV_per_magnetic_atom": 2.5}]}, "structure": {"cell": {"a": 8.542, "b": 4.557, "c": 10.029, "beta": 92.74}, "sites": [["Ti", "4e", 0.0934, 0.0014, 0.3768], ["Ti", "4e", 0.2265, 0.0219, 0.1177], ["V", "4e", 0.4094, 0.5109, 0.3502], ["O", "4e", 0.074, 0.2213, 0.2043], ["O", "4e", 0.0886, 0.7126, 0.0408], ["O", "4e", 0.2421, 0.215, 0.9482], ["O", "4e", 0.2449, 0.7033, 0.7838], ["O", "4e", 0.4106, 0.2564, 0.1956], ["O", "4e", 0.4146, 0.7156, 0.5426], ["H", "4e", 0.4046, 0.5748, 0.0598]], "relaxed_in": "r²SCAN+U (U = 1.4 eV on Ti and 1 eV on V)", "starting_structure": "a calculated one from the Materials Project"}, "ground_state": {"method": "r²SCAN+U", "program": "dft", "energy_above_hull_meV_per_atom": 12}, "notes_on_the_results": {"notes": ["By their coarse meshes of k-points, the list's energies can be several meV off.", "The magnetic order is undecided, since the lowest states are too close to rank with confidence. One of them has opposed spins and no net moment, and the values are for another.", "This is the lowest state found from 14 collinear starts. The list's distances and energies, per V, are from rougher runs with fewer k-points, on the structure relaxed from parallel spins. With the full k-points, and relaxed only where that promised a gain, the best other state lies within 0.1 meV per V of it. In the rougher runs, an opposed order at +2.7 meV per V has a gap in r²SCAN+U that is 0.11 eV wider than parallel spins'. The list leaves out further states, from +2.7 up.", "The electrons with a U may settle in several states, and this is the lowest that a search found in this cell."]}}